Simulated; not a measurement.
{"formula": "Ca3MnNb3N8", "space_group": "R-3m", "property": "orbital make-up of the electronic states", "method": {"name": "r²SCAN, with Löwdin's projections of the states", "program": "our DFT code", "known_error": "In our tests on 61 crystals, our DFT code and VASP agreed within 0.05 eV on a centre and 1 point on a share nine times in ten, but another choice of orbitals often changes a share by 10 to 60% of itself, and typically moves a centre by 0.1 eV, or by 0.3 for an early metal's d and 0.7 for a metal's p."}, "notes": ["Our DFT code projects the states on free atoms' orbitals, made orthogonal by Löwdin's method, and our own script averages over energy, so counts and shares are approximate.", "A shell's centre is the mean energy of the middle 80% of its filled states, over all its element's atoms, and its marks are the means around their 10% and 90% points. Its count includes its share of the bonds, so a formally empty shell has one too.", "What a shell has below the lowest energy that is counted, as in the 2s bands of N, O and F, is left out, so its count can be short.", "Energies are from the Fermi level, and states are counted down to −12 eV. A shell may have gaps between its marks, so its centre is a mean and needn't be a level. Weight in a distant band can pull a mark far out, and the centre too.", "Densities of states are of both spins, and are converged to about 5%, except beside narrow peaks and in dips. Those at the Fermi level are averaged over about 0.1 eV, so beside a steep edge they take in its tail.", "The rest of the states lies in shells that aren't named, such as most elements' outer s, or in no orbital, as between the atoms. Most metals' empty p shells aren't projected on, so their neighbours' counts and shares take in part of that weight.", "The empty d shell of Ca is projected on for the shares, and not for the counts.", "The d shell of Ca is wide enough to take in part of the neighbours' states, so its weight at the Fermi level can be too high.", "The remaining notes are on the crystal's structure and ground state.", "r²SCAN can give a metal moments that are too large, or that the real one lacks, and can choose the wrong order."], "caution": "The crystal's structure or ground state is in some doubt; see the notes after the results.", "values": {"filled_shells": {"Mn 3d": {"electrons_per_atom": 5.1, "centre_eV": -4.15, "lower_mark_eV": -5.9, "upper_mark_eV": -2.1}, "Nb 4d": {"electrons_per_atom": 2.9, "centre_eV": -4.74, "lower_mark_eV": -6.2, "upper_mark_eV": -1.9}, "N 2p": {"electrons_per_atom": 4.3, "centre_eV": -3.9, "lower_mark_eV": -5.8, "upper_mark_eV": -2.0}}, "states_at_the_fermi_level_per_eV_per_atom": 0.17, "mean_states_per_eV_per_atom_in_ranges_from_the_fermi_level": {"−1.5 to 0 eV": 0.058, "−0.3 to 0 eV": 0.14, "0 to 0.3 eV": 0.24, "0 to 1.5 eV": 0.4}, "shares_at_the_fermi_level_percent": {"Nb 4d": 51, "N 2p": 22, "Ca 3d": 15, "Mn 3d": 7, "the rest": 5}, "states_at_the_fermi_level_per_eV_per_atom_of_its_element": {"Ca 3d": 0.13, "Mn 3d": 0.16, "Nb 4d": 0.42, "N 2p": 0.069}}, "structure": {"cell": {"a": 6.207, "c": 16.686}, "sites": [["Ca", "9d", 0.5, 0, 0.5], ["Mn", "3a", 0, 0, 0], ["Nb", "9e", 0.5, 0, 0], ["N", "6c", 0, 0, 0.2616], ["N", "18h", 0.1633, 0.8367, 0.0656]], "relaxed_in": "r²SCAN", "starting_structure": "a calculated one from the Alexandria database"}, "ground_state": {"method": "r²SCAN", "program": "our DFT code", "energy_above_hull_meV_per_atom": 62, "magnetic_order": "antiferromagnetic"}, "notes_on_the_results": {"notes": ["Within 1.5 eV of the Fermi level the density of states, per eV and atom and averaged over about 0.1 eV, is highest (0.58) at +0.80 eV. Unaveraged, it is under 0.002, as in a gap or a very light band, from about −1.18 to −0.78 eV.", "The remaining notes are on the crystal's structure and ground state.", "The ground state's Fermi level lies about 0.8 eV above a gap of about 0.3 eV, with 2 electrons between them for every 30 atoms.", "Without a U, r²SCAN may turn an insulating nitride with moments into a metal: in our tests HSE06 opened a gap of over 0.3 eV in 12 of 40 such metals."]}, "run_times": {"this_property": ["Our DFT code, r²SCAN single point with density of states, 2 runs (30 atoms, 7×7×7 k-mesh, 13×13×13 k-mesh for the density of states, spin-polarised): 91 s to 3.0 min each on 16 vCPUs.", "Of these, the runs added for the analysis of the shells (methods run: r²SCAN) used 48 vCPU-minutes.", "Of these, the runs added for the analysis of the Fermi level (methods run: r²SCAN) used 24 vCPU-minutes.", "A calculation may also rest on runs that weren't added for it."]}}